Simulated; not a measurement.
{"formula": "MoS2", "space_group": "P6_3/mmc", "property": "a dopant's or impurity's charge states, levels and formation energy", "of": {"defect": "Ge on S's site"}, "series": ["Guests on S's site in MoS2 (P6_3/mmc)", "Ge on S's site in different crystals"], "results": {"r²SCAN+rVV10": {"method": {"name": "r²SCAN+rVV10 supercell at one k-point, searched from several starting structures in PBEsol, corrected for its size, and set against HSE06's band edges, with the energies of the states that are stable or nearly so from a larger supercell of 114 atoms at four k-points", "program": "VASP 6.6.1 for the supercells and the alignment of the band edges, and our DFT code for the host's permittivities, gap in HSE06 and competing phases, with our own scripts for the search, the relaxations and the size correction", "known_error": "As it's run here, against 16 measured levels of s and p elements on a site (12 in Si or Ge), this method was 0.09 eV off on average, or 7% of the gap (34% at worst), where guessing mid-gap is 31% off. That passed our mark. It gave no value for 2 more. The tests of the method as it's run here weren't blind: the calculation, and our rules for which values count, were refined after results on those cases had been seen, though nothing was fitted to them. Formation energies were checked only for 8 interstitial 3d metals in Si, and were 0.43 eV (16%) from measured ones on average, and mostly too low.", "formation_energies": "They are VASP's, all shifted by under 0.01 eV, which is our DFT code's difference from it on single points at a charge of −1, each with its own elements. That is because VASP's PAW files here are lighter."}, "values": {"host_band_gap_in_HSE06_eV": 1.48, "stable_charges": [0, -1, -2], "further_charges_may_be_stable": true, "transition_levels": [{"charges": "0/-1", "above_valence_band_eV": null, "below_conduction_band_eV": null}, {"charges": "-1/-2", "above_valence_band_eV": 0.96, "below_conduction_band_eV": 0.51}], "formation_energy_with_fermi_level_at_valence_band_top_eV": {"0": null, "-1": 2.48, "-2": 3.45}, "formation_energy_with_fermi_level_in_mid_gap_eV": 1.74, "growth_for_these_energies": {"favours_the_defect": "most", "chemical_potentials_from_elements_at_0_K_eV": {"Ge": -0.18, "S": -1.4}, "in_equilibrium_with": ["solid MoGe₂ from the Materials Project"]}, "unpaired_electrons": {"-1": 1, "-2": 0}}, "bader_charges": {"method": "Bader's partition of r²SCAN+rVV10's density in our DFT code, on VASP's structures and spins, in units of e. They are usually much smaller than formal charges.", "by_the_cell's_charge": {"−1": {"guest": 0.03, "atom_that_it_replaces": -0.66, "nearest_neighbours": [{"element": "Mo", "count": 3, "mean_charge": 1.11, "in_the_perfect_crystal": 1.32}]}, "−2": {"guest": -0.04, "atom_that_it_replaces": -0.66, "nearest_neighbours": [{"element": "Mo", "count": 3, "mean_charge": 1.08, "in_the_perfect_crystal": 1.32}, {"element": "S", "count": 6, "mean_charge": -0.74, "in_the_perfect_crystal": -0.66}]}}}, "second_code": {"method": "Our DFT code repeated the stable states in r²SCAN+rVV10 as single points on VASP's structures and spins, with its own PAW files and its own energies of the elements. It then searched each for a lower electronic state, with the spin free and the atoms held. The structures, the band edges, any change in a larger supercell and any hydrogen-like estimate are taken from the first calculation, so those aren't checked.", "levels_above_valence_band": {"(−1/−2)": {"VASP_eV": 0.96, "dft_eV": 0.95, "difference_as_percent_of_the_gap": -0.7}}, "formation_energy_from_the_elements_in_mid_gap": {"VASP_eV": 2.96, "dft_eV": 2.96, "difference_as_percent": 0.1}, "search_by_charge": {"−1": "It found no state more than 0.05 eV lower.", "−2": "It found no state more than 0.05 eV lower."}}, "g0w0": {"method": "Our DFT code ran G₀W₀ from r²SCAN, without spin–orbit coupling, on the host's own cell, with a k-mesh of 5×5×2, and on the defect's closed shells, with the supercell's 54 sites and one k-point. A closed shell's quasiparticle gives the level with the atoms held, and our own code corrects that for the cell's size, taking its charge as a point. It also adds the change that treating the layers as dielectric slabs makes to r²SCAN+rVV10's level in that cell. VASP's energy of the relaxation that follows is added where an electron leaves, and subtracted where one arrives. A level that takes several electrons at once is the mean of its steps. These levels weren't converged in the cell's size or checked against measurements, and a d or f level can depend strongly on the functional from which G₀W₀ starts.", "host's_gap_eV": 1.41, "levels": {"(−1/−2)": {"r²SCAN+rVV10's_level_as_percent_of_HSE06's_gap": 65, "G₀W₀'s_level_above_its_valence_band_eV": 1.02, "as_percent_of_its_gap": 72, "steps": [{"from_charge": -2, "to_charge": -1, "G₀W₀'s_level_with_the_atoms_held_eV": 0.91, "r²SCAN+rVV10's_relaxation_energy_eV": 0.1}]}}}}, "HSE06": {"method": {"name": "HSE06 supercell at one k-point, with the atoms relaxed from where r²SCAN+rVV10 left them after a search in PBEsol, and corrected for its size, with r²SCAN+rVV10's changes of energy in a larger supercell of 114 atoms at four k-points", "program": "Our DFT code, after the semilocal runs in VASP 6.6.1, with our own scripts for the search, the relaxations and the size correction", "known_error": "As it's run here, against 18 measured levels of s and p elements on a site (13 in Si or Ge), this method was 0.08 eV off on average, or 9% of the gap (36% at worst), and mostly too high, where guessing mid-gap is 32% off. That passed our mark. The tests of the method as it's run here weren't blind: the calculation, and our rules for which values count, were refined after results on those cases had been seen, though nothing was fitted to them."}, "values": {"host_band_gap_eV": 1.35, "stable_charges": [0, -1, -2], "transition_levels": [{"charges": "0/-1", "above_valence_band_eV": 0.17, "below_conduction_band_eV": 1.18, "doubt": "Its hole may be widely spread, which in so small a cell makes it too deep"}, {"charges": "-1/-2", "above_valence_band_eV": 0.88, "below_conduction_band_eV": 0.47}]}}, "DD-RSH-CAM": {"method": {"name": "DD-RSH-CAM supercell at one k-point, with the atoms relaxed from where r²SCAN+rVV10 left them after a search in PBEsol, and corrected for its size, with r²SCAN+rVV10's changes of energy in a larger supercell of 114 atoms at four k-points", "program": "Our DFT code, after the semilocal runs in VASP 6.6.1, with our own scripts for the search, the relaxations and the size correction", "known_error": "As it's run here, against 16 measured levels of s and p elements on a site (13 in Si or Ge), this method was 0.10 eV off on average, or 10% of the gap (42% at worst), and mostly too high, where guessing mid-gap is 31% off. That passed our mark. It gave no value for 2 more. The tests of the method as it's run here weren't blind: the calculation, and our rules for which values count, were refined after results on those cases had been seen, though nothing was fitted to them."}, "values": {"host_band_gap_eV": 1.38, "stable_charges": [0, -1, -2], "transition_levels": [{"charges": "0/-1", "above_valence_band_eV": 0.22, "below_conduction_band_eV": 1.16, "doubt": "Its hole may be widely spread, which in so small a cell makes it too deep"}, {"charges": "-1/-2", "above_valence_band_eV": 0.86, "below_conduction_band_eV": 0.52}]}}}, "formation_energy_from_the_elements_in_mid_gap": {"about": "The guest comes from its element at 0 K, and any atom that it replaces returns to its own, so no compound limits their chemical potentials. The Fermi level is in the middle of HSE06's gap, and each method has its own lowest charge there. The elements have r²SCAN's structures and magnetic orders in each method, but for weak moments and moves worth under 0.05 eV, and any change that r²SCAN found in a larger supercell is added in each. Unless it's noted otherwise, the r²SCAN and rev-vdW-DF2 values are VASP's, shifted by our DFT code's difference from it on single points in r²SCAN. The HSE06 value comes from the same code and supercells as its levels, with no dispersion forces. The rev-vdW-DF2 value comes from single points in VASP on r²SCAN's structures and spins, at each charge within 0.5 eV of the lowest in r²SCAN. HSE06's and rev-vdW-DF2's formation energies haven't been checked against measurements.", "r²SCAN+rVV10": {"program": "VASP, shifted towards our DFT code", "charge": -1, "energy_eV": 2.96}, "HSE06": {"program": "our DFT code", "charge": -1, "energy_eV": 2.83, "by_charge_with_fermi_level_at_valence_band_top_eV": {"0": 3.34, "−1": 3.5, "−2": 4.38}}, "rev-vdW-DF2": {"program": "VASP, shifted towards our DFT code", "charge": -1, "energy_eV": 2.72}, "agreement": {"on_the_sign": "they agree", "spread_eV": 0.24, "spread_as_percent_of_the_mean_size": 8}}, "explaining_quantities": {"about": "These are for the first supercell, and the charges that came out stable, except those whose energy is only an estimate. Each functional relaxes from the last one's structure, and stops once it's predicted to gain under 8 meV more (16 in r²SCAN, after its first step), so distances may be a few hundredths of an Å off its own minimum, or still the last one's. One k-point can split bonds that should be equal, by as much as 6% for a soft centre in a narrow gap, and so a splitting of that size doesn't show a real distortion. A guest's move off its site may be false too. Orbitals are Kohn–Sham ones at the supercell's one k-point, which misses the band edges, and count from that functional's own valence-band top with no correction for the cell's charge, so they aren't transition levels. The nearest atoms needn't all be bonded.", "host_band_edges_on_r²SCAN+rVV10's_structure_with_the_mean_potentials_aligned": {"r²SCAN+rVV10": {"valence_band_top_eV": 0.0, "conduction_band_bottom_eV": 1.02}, "HSE06": {"valence_band_top_eV": -0.29, "conduction_band_bottom_eV": 1.19}}, "host_static_permittivity_in_r²SCAN_principal_values": [5.8, 14.8, 14.8], "r²SCAN+rVV10": {"moments_and_shares": "within VASP's atomic spheres", "nearest_atoms_of_the_replaced_atom_Å": {"Mo": [2.4, 2.4, 2.4]}, "by_charge": {"-1": {"nearest_atoms_Å": {"Mo": [2.54, 2.55, 2.55]}, "guest_off_its_site_Å": 0.22, "largest_move_of_a_host_atom_Å": 0.09, "the_cell's_moment_μB": 1, "moment_on_the_guest_μB": 0.25, "highest_filled_orbital": {"eV": 0.14, "percent_on_the_guest": 12}, "lowest_empty_orbital": {"eV": 0.64, "percent_on_the_guest": 24}}, "-2": {"no_atom_moved_in_this_functional": true, "nearest_atoms_Å": {"Mo": [2.62, 2.63, 2.64], "S": [3.16, 3.17, 3.17, 3.17, 3.18, 3.18]}, "guest_off_its_site_Å": 0.32, "largest_move_of_a_host_atom_Å": 0.05, "the_cell's_moment_μB": 0, "highest_filled_orbital": {"eV": 0.45, "percent_on_the_guest": 18}, "lowest_empty_orbital": {"eV": 1.22, "percent_on_the_guest": 0}}}}, "HSE06": {"moments_and_shares": "Hirshfeld's and Voronoi's, in our DFT code", "nearest_atoms_of_the_replaced_atom_Å": {"Mo": [2.39, 2.39, 2.39]}, "by_charge": {"0": {"nearest_atoms_Å": {"Mo": [2.47, 2.48, 2.49], "S": [3.07]}, "guest_off_its_site_Å": 0.15, "largest_move_of_a_host_atom_Å": 0.15, "the_cell's_moment_μB": 0, "highest_filled_orbital": {"eV": -0.31, "percent_on_the_guest": 9}, "lowest_empty_orbital": {"eV": 0.64, "percent_on_the_guest": 29}}, "-1": {"nearest_atoms_Å": {"Mo": [2.52, 2.54, 2.54]}, "guest_off_its_site_Å": 0.19, "largest_move_of_a_host_atom_Å": 0.09, "the_cell's_moment_μB": 1, "moment_on_the_guest_μB": 0.41, "highest_filled_orbital": {"eV": 0.14, "percent_on_the_guest": 15}, "lowest_empty_orbital": {"eV": 1.11, "percent_on_the_guest": 31}}, "-2": {"no_atom_moved_in_this_functional": true, "nearest_atoms_Å": {"Mo": [2.61, 2.62, 2.62], "S": [3.16, 3.17, 3.17, 3.17, 3.18, 3.18]}, "guest_off_its_site_Å": 0.32, "largest_move_of_a_host_atom_Å": 0.05, "the_cell's_moment_μB": 0, "highest_filled_orbital": {"eV": 0.5, "percent_on_the_guest": 25}, "lowest_empty_orbital": {"eV": 1.57, "percent_on_the_guest": 0}}}}, "DD-RSH-CAM": {"moments_and_shares": "Hirshfeld's and Voronoi's, in our DFT code", "nearest_atoms_of_the_replaced_atom_Å": {"Mo": [2.39, 2.39, 2.39]}, "by_charge": {"0": {"nearest_atoms_Å": {"Mo": [2.49, 2.5, 2.5], "S": [3.09]}, "guest_off_its_site_Å": 0.18, "largest_move_of_a_host_atom_Å": 0.15, "the_cell's_moment_μB": 0, "highest_filled_orbital": {"eV": -0.28, "percent_on_the_guest": 10}, "lowest_empty_orbital": {"eV": 0.66, "percent_on_the_guest": 27}}, "-1": {"nearest_atoms_Å": {"Mo": [2.53, 2.55, 2.55]}, "guest_off_its_site_Å": 0.21, "largest_move_of_a_host_atom_Å": 0.1, "the_cell's_moment_μB": 1, "moment_on_the_guest_μB": 0.39, "highest_filled_orbital": {"eV": 0.15, "percent_on_the_guest": 16}, "lowest_empty_orbital": {"eV": 1.05, "percent_on_the_guest": 31}}, "-2": {"no_atom_moved_in_this_functional": true, "nearest_atoms_Å": {"Mo": [2.61, 2.62, 2.62], "S": [3.16, 3.17, 3.17, 3.17, 3.18, 3.18]}, "guest_off_its_site_Å": 0.32, "largest_move_of_a_host_atom_Å": 0.05, "the_cell's_moment_μB": 0, "highest_filled_orbital": {"eV": 0.49, "percent_on_the_guest": 26}, "lowest_empty_orbital": {"eV": 1.58, "percent_on_the_guest": 0}}}}}, "structure": {"host": {"relaxed_in": "r²SCAN+rVV10", "relaxed_by": "our DFT code", "cell": {"a": 3.173, "c": 12.436}, "sites": [["Mo", "2c", "1/3", "2/3", 0.25], ["S", "4f", "1/3", "2/3", 0.6249]], "starting_structure": "a measured one from the Crystallography Open Database"}, "defect_in_r²SCAN+rVV10": {"supercell_vectors_Å": [[9.52, 0.0, 0.0], [4.76, 8.244, 0.0], [0.0, 0.0, 12.436]], "the_16_nearest_atoms_from_the_guest_by_charge_Å": {"-1": [["Mo", -1.61, -0.93, 1.73], ["Mo", 1.62, -0.94, 1.73], ["Mo", 0.0, 1.87, 1.74], ["S", 1.58, 2.75, 0.18], ["S", 3.17, -0.01, 0.18], ["S", -3.18, 0.0, 0.17], ["S", -1.6, 2.75, 0.19], ["S", -1.59, -2.75, 0.18], ["S", 1.59, -2.76, 0.18], ["S", 0.0, 0.0, 3.23], ["S", -1.58, -0.91, -2.86], ["S", 0.0, 1.82, -2.87], ["S", 1.58, -0.91, -2.87], ["Mo", 3.18, 1.83, 1.73], ["Mo", -3.18, 1.83, 1.73], ["Mo", 0.0, -3.67, 1.73]], "-2": [["Mo", -1.59, -0.92, 1.87], ["Mo", 1.6, -0.92, 1.87], ["Mo", 0.0, 1.86, 1.87], ["S", 3.15, 0.0, 0.3], ["S", 1.57, 2.73, 0.31], ["S", -3.16, 0.0, 0.3], ["S", -1.58, -2.74, 0.3], ["S", -1.59, 2.74, 0.31], ["S", 1.58, -2.75, 0.31], ["S", -1.58, -0.91, -2.76], ["S", 1.58, -0.91, -2.77], ["S", 0.0, 1.82, -2.77], ["S", 0.0, 0.0, 3.37], ["Mo", 3.18, 1.84, 1.85], ["Mo", 0.0, -3.67, 1.86], ["Mo", -3.18, 1.84, 1.86]]}}}, "notes": {"on all the methods": ["Charges from +2 to −2 were calculated, in a supercell of 54 atoms whose images lie 9.5 Å apart. There, at one mean-value k-point, away from Γ, VASP relaxed 36 defect structures with PBEsol, and then, with r²SCAN+rVV10, the best at each charge that the defect held. A relaxation stops, often at its first step in the second functional, once it is predicted to gain under 4 meV more in the first or 8 meV in the second (16 after its first step), and that gain is counted. One that runs out of steps may have up to 50 meV left. The size correction (after Kumagai and Oba) uses a static permittivity of 5.8 to 14.8 by axis. That correction takes the crystal as uniform, and served for the search's comparisons of sites, structures and spins in PBEsol and r²SCAN+rVV10, and for relaxation energies. For the formation energies and levels it was then replaced, in each functional and supercell, by a like correction for a Gaussian charge in a stack of dielectric slabs, one for each layer, with 0.7 Å of vacuum between them and the same overall permittivities. That includes a dipole across the nearest gap between layers, whose size was matched to the far atoms' potentials. None of the tests against measurements used the slabs. Of the structures in PBEsol, 16 began from random distortions, at charges of +1, 0, −1 and −2. Where PBEsol left other forms near the best there, the lowest few were relaxed in r²SCAN+rVV10 too. That stage found no clearly lower state that is counted.", "Each layer's mean position in its plane was held, since in a supercell one defect can make whole layers slide, as it couldn't in a large crystal.", "Only the nearest neighbours are listed, so longer bonds may be left out.", "Every value leaves out spin–orbit coupling, which in r²SCAN+rVV10 hardly changes the host's gap.", "The host was relaxed with its symmetry kept. On a coarser k-mesh that both codes took, VASP's gap with the supercell's PAW files differs from our DFT code's in HSE06 by +0.013 eV (+0.9%), and in DD-RSH-CAM by +0.011 eV (+0.7%).", "DD-RSH-CAM's share of exact exchange comes from the electronic permittivity in r²SCAN, and wasn't made self-consistent. Fitted to the screening in the random-phase approximation on r²SCAN's bands, its inverse range is 1.39 Å⁻¹.", "The search can still miss a lower structure. In 91 settled defects of a random sample, twelve further random starting structures at each charge that they held lowered the least energy at some Fermi level by over 0.1 eV in 11, in r²SCAN's first supercell. The median of those falls was 0.4 eV (17% of the gap), and the largest 1.9 eV. Counting unstable charges too, 27 of 424 states fell by over 0.1 eV. This record's values include no such further random structures.", "To scale any error here, 0.1 eV is 6.8% of this crystal's gap in HSE06. The tests and other runs of ours that the methods' notes cite mostly used earlier builds of the programs."], "on r²SCAN+rVV10": ["Aligned by the mean electrostatic potential, HSE06's valence-band top lies 0.29 eV below r²SCAN+rVV10's, and its conduction-band bottom 0.17 eV above r²SCAN+rVV10's, whose gap is 1.02 eV with the supercell's settings. Unless it is said below, a deep level stays put while those edges move, so its depth changes by that edge's shift.", "With r²SCAN+rVV10, VASP also relaxed the states that are stable or nearly so in a larger supercell, of 114 atoms whose images lie 13.8 Å apart, and corrected them likewise. That changed their energies by −0.01 eV at +1, +0.02 eV at 0, +0.01 eV at −1 and +0.02 eV at −2. In that cell they and the perfect crystal were last relaxed with four k-points in place of one, which by itself changed their energies by up to 0.01 eV, except that a state with a trapped or a widely spread carrier kept one, and takes that change from a state without it. The results include those changes, while the structures and the relaxation that follows a capture are the first cell's. Any other charge takes the change of the nearest one that was repeated. Counting from the valence-band top, the first cell alone gave (0/−1) not settled; (−1/−2) at 0.96 eV.", "The level (0/−1) isn't given: a further hole may well be held like the one before it, but this method can't show how deeply. It isn't known whether the defect can turn positive.", "At a charge of −2, it has 3 Mo at 2.63 Å and 6 S at 3.17 Å, where S had 3 Mo at 2.40 Å and 6 S at 3.17 Å, and lies 0.3 Å off the site. At a charge of −1, with one unpaired electron and 32% of the atoms' spin on one Ge, it has 3 Mo at 2.55 Å, where S had 3 Mo at 2.40 Å.", "At a charge of −2 the defect can capture a hole from the valence-band top, which frees 0.96 eV. The atoms then move, by 1.5 amu^½ Å in mass-weighted distance, and give 0.10 eV to phonons, so the emission peaks at 0.86 eV. By the forces that set off that motion, the phonons' mean energy is 25 meV, and so the Huang–Rhys factor is 4.0. That makes the band 0.12 eV wide at half its height in the cold, and 0.18 eV at 300 K. The two states' parabolas cross 1.9 eV up, which is the classical barrier to capture without light. Any error in HSE06's gap passes into these energies. Stiff modes rule the phonons' mean energy, so the Huang–Rhys factor is a lower bound. In our tests of an earlier version of this method in GaN, emission peaks were 0.15 to 0.9 eV too low, or 4 to 26% of its gap.", "These further numbers aren't settled. By r²SCAN+rVV10's own states, at +2, +1, 0, −1 and −2, (0/−1) lies 0.04 eV inside the valence band. A carrier in a wide orbital is counted from its band edge there, and moves with it from r²SCAN to HSE06. The energy of a hole in a wide orbital depends on the cell. At its one k-point, the perfect crystal's highest filled level lies 0.32 eV below the valence-band top. At a charge of −1 the search for a trapped hole found one that is bound by 0.54 eV, but only 21% of it lies on its leading atom. The distortion that traps the hole costs 0.09 eV, so that its light would peak at 0.85 eV.", "These numbers aren't settled, and are only for information. With the Fermi level at the valence-band top, the formation energy came out at 2.40 eV or less at a charge of 0. A bound isn't a run's energy, but that of the next charge with a weakly bound carrier added.", "With the Fermi level at the valence-band top, the formation energy is 2.55 eV at a charge of +1. By these runs that charge is never stable, and in a larger cell the defect may not keep it.", "The chemical potentials rest on energies at 0 K in r²SCAN+rVV10, by our DFT code, of the elements, the host and any competing phases, each relaxed within its symmetry and searched for lower magnetic states in small cells. Those phases were picked from lists of known and predicted crystals by earlier calculations and learned potentials' estimates, so one may have been missed. Unmeasured cells that seem to be only the host with a little of the guest weren't counted.", "The formation energy depends only on the difference between the two chemical potentials, and other pairs may give the same."], "on HSE06": ["Our DFT code then relaxed the perfect cell and six of the defect's structures in HSE06, on the same lattice but without dispersion forces. The perfect cell's atoms moved by up to 0.02 Å, which gained 0.14 eV, and the defect's structures were given the same moves beforehand. The valence-band top and the gap of 1.35 eV are HSE06's by our DFT code for the crystal's own cell, whose atoms were relaxed likewise, but on a k-mesh and with its symmetry kept. That narrowed the gap by 0.13 eV.", "A carrier that is widely spread in r²SCAN isn't shown to be localised in the hybrid. In so small a cell such a hole's exchange with itself and the size correction tend to make its level too deep, and it may really be shallow.", "At each structure's end our DFT code searched for a lower electronic state, with the net spin free. The atoms were held in that search, so it can miss a state that is lower only once they have moved. For the states that count it found none more than 0.03 eV lower.", "With r²SCAN+rVV10, VASP also relaxed the states that are stable or nearly so in a larger supercell, of 114 atoms whose images lie 13.8 Å apart, and corrected them likewise. That changed their energies by −0.01 eV at +1, +0.02 eV at 0, +0.01 eV at −1 and +0.02 eV at −2. In that cell they and the perfect crystal were last relaxed with four k-points in place of one, which by itself changed their energies by up to 0.01 eV, except that a state with a trapped or a widely spread carrier kept one, and takes that change from a state without it. HSE06 wasn't run in that cell, and its energies at those charges are given the same changes. Any other charge takes the change of the nearest one that was repeated.", "As the Fermi level rises through the gap, the defect's charge goes from 0 to −1, then −2. (0/−1) lies 0.17 eV above the valence-band top and 1.18 eV below the conduction-band bottom. (−1/−2) lies 0.88 eV above the valence-band top and 0.47 eV below the conduction-band bottom. No positive state was found to be stable in the gap (though the crossing (+1/0) lies only 0.28 eV inside the valence band).", "Counting from the valence-band top, the study from r²SCAN+rVV10's energies, in HSE06's gap of 1.48 eV on r²SCAN's structure, has (0/−1) not settled; (−1/−2) at 0.96 eV.", "At a charge of −2, it has 3 Mo at 2.62 Å and 5 S at 3.17 Å, where S had 3 Mo at 2.39 Å and 5 S at 3.17 Å, and lies 0.3 Å off the site. At a charge of −1, with one unpaired electron and 39% of the atoms' spin on one Ge, it has 3 Mo at 2.53 Å, where S had 3 Mo at 2.39 Å. At a charge of 0, it has 3 Mo at 2.48 Å, where S had 3 Mo at 2.39 Å.", "The defect's own relaxation in HSE06 gained 0.00 eV at +1, 0.04 eV at 0, 0.01 eV at −1 and 0.00 eV at −2.", "At a charge of −2 the defect can capture a hole from the valence-band top, which frees 0.88 eV. The atoms then move, by 1.6 amu^½ Å in mass-weighted distance, and give 0.13 eV to phonons, so the emission peaks at 0.75 eV. By the forces that set off that motion, the phonons' mean energy is 25 meV, and so the Huang–Rhys factor is 5.2. That makes the band 0.14 eV wide at half its height in the cold, and 0.20 eV at 300 K. The two states' parabolas cross 1.1 eV up, which is the classical barrier to capture without light. Any error in HSE06's gap passes into these energies. Stiff modes rule the phonons' mean energy, so the Huang–Rhys factor is a lower bound. This hybrid's light, as it's calculated here, wasn't checked against measurement."], "on DD-RSH-CAM": ["Our DFT code then relaxed the perfect cell and six of the defect's structures in DD-RSH-CAM, on the same lattice but without dispersion forces. The perfect cell's atoms moved by up to 0.02 Å, which gained 0.14 eV, and the defect's structures were given the same moves beforehand. The valence-band top and the gap of 1.38 eV are DD-RSH-CAM's by our DFT code for the crystal's own cell, whose atoms were relaxed likewise, but on a k-mesh and with its symmetry kept. That narrowed the gap by 0.11 eV. DD-RSH-CAM's share of exact exchange falls from 100% at short range to 8% at long range, which is the inverse of the crystal's electronic permittivity, and is half way between at 0.3 Å. Where a band edge is made of d levels whose shell isn't full, DD-RSH-CAM's gap can be far too wide: by 1 to 3 eV in the monoxides from MnO to NiO (Liu et al., 2020, J. Phys.: Condens. Matter 32, 015502). In our tests it is 0.7 eV too wide in TiO₂, whose shell is empty, and in LiCoO₂, whose cobalt has no moment, it is 6.5 eV where HSE06 gives 4.2.", "A carrier that is widely spread in r²SCAN isn't shown to be localised in the hybrid. In so small a cell such a hole's exchange with itself and the size correction tend to make its level too deep, and it may really be shallow.", "At each structure's end our DFT code searched for a lower electronic state, with the net spin free. The atoms were held in that search, so it can miss a state that is lower only once they have moved. For the states that count it found none more than 0.03 eV lower.", "With r²SCAN+rVV10, VASP also relaxed the states that are stable or nearly so in a larger supercell, of 114 atoms whose images lie 13.8 Å apart, and corrected them likewise. That changed their energies by −0.01 eV at +1, +0.02 eV at 0, +0.01 eV at −1 and +0.02 eV at −2. In that cell they and the perfect crystal were last relaxed with four k-points in place of one, which by itself changed their energies by up to 0.01 eV, except that a state with a trapped or a widely spread carrier kept one, and takes that change from a state without it. DD-RSH-CAM wasn't run in that cell, and its energies at those charges are given the same changes. Any other charge takes the change of the nearest one that was repeated.", "As the Fermi level rises through the gap, the defect's charge goes from 0 to −1, then −2. (0/−1) lies 0.22 eV above the valence-band top and 1.16 eV below the conduction-band bottom. (−1/−2) lies 0.86 eV above the valence-band top and 0.52 eV below the conduction-band bottom. No positive state was found to be stable in the gap (though the crossing (+1/0) lies only 0.21 eV inside the valence band).", "Counting from the valence-band top, the study from r²SCAN+rVV10's energies, in HSE06's gap of 1.5 eV, has (0/−1) not settled; (−1/−2) at 0.96 eV. That puts (−1/−2) 0.51 eV below HSE06's conduction-band bottom.", "At a charge of −2, it has 3 Mo at 2.62 Å and 4 S at 3.17 Å, where S had 3 Mo at 2.39 Å and 4 S at 3.17 Å, and lies 0.3 Å off the site. At a charge of −1, with one unpaired electron and 36% of the atoms' spin on one Ge, it has 3 Mo at 2.54 Å, where S had 3 Mo at 2.39 Å. At a charge of 0, it has 3 Mo at 2.50 Å, where S had 3 Mo at 2.39 Å.", "The defect's own relaxation in DD-RSH-CAM gained 0.00 eV at +1, 0.02 eV at 0, 0.01 eV at −1 and 0.00 eV at −2.", "At a charge of −2 the defect can capture a hole from the valence-band top, which frees 0.86 eV. The atoms then move, by 1.5 amu^½ Å in mass-weighted distance, and give 0.10 eV to phonons, so the emission peaks at 0.76 eV. By the forces that set off that motion, the phonons' mean energy is 25 meV, and so the Huang–Rhys factor is 4.0. That makes the band 0.12 eV wide at half its height in the cold, and 0.18 eV at 300 K. The two states' parabolas cross 1.5 eV up, which is the classical barrier to capture without light. Any error in DD-RSH-CAM's gap passes into these energies. Stiff modes rule the phonons' mean energy, so the Huang–Rhys factor is a lower bound. This hybrid's light, as it's calculated here, wasn't checked against measurement."]}, "run_times": ["HSE06 single point, with a search for lower states, in our DFT code (54 atoms): 192 s on 8 vCPUs (AMD EPYC).", "HSE06 relaxation, with a search for lower states, in our DFT code (54 atoms): 106 s on 8 vCPUs (AMD EPYC).", "HSE06 band edges of the host in our DFT code (6 atoms): 6 s on 16 vCPUs (AMD EPYC).", "HSE06 relaxation of the host's own cell in our DFT code (6 atoms): 13 s on 8 vCPUs (AMD EPYC).", "HSE06 band edges of the host in our DFT code (6 atoms): 16 s on 8 vCPUs (Intel Xeon).", "HSE06 relaxation, with a search for lower states, in our DFT code, 5 runs (54 atoms): 12 to 29 s each on one H200.", "HSE06 relaxation, with a search for lower states, in our DFT code (54 atoms): 20 s on one H100.", "DD-RSH-CAM single point, with a search for lower states, in our DFT code (54 atoms): 242 s on 8 vCPUs (AMD EPYC).", "DD-RSH-CAM relaxation, with a search for lower states, in our DFT code (54 atoms): 112 s on 8 vCPUs (AMD EPYC).", "DD-RSH-CAM band edges of the host in our DFT code (6 atoms): 6 s on 16 vCPUs (AMD EPYC).", "DD-RSH-CAM relaxation of the host's own cell in our DFT code (6 atoms): 11 s on 8 vCPUs (AMD EPYC).", "DD-RSH-CAM band edges of the host in our DFT code (6 atoms): 17 s on 8 vCPUs (Intel Xeon).", "DD-RSH-CAM relaxation, with a search for lower states, in our DFT code, 5 runs (54 atoms): 21 to 47 s each on one H200.", "DD-RSH-CAM relaxation, with a search for lower states, in our DFT code (54 atoms): 23 s on one H100.", "HSE06 single point, with a search for lower states, in our DFT code (54 atoms): 12 s on one H200.", "DD-RSH-CAM single point, with a search for lower states, in our DFT code (54 atoms): 26 s on one H200.", "HSE06 single point of a reference in our DFT code, 2 runs (2 to 32 atoms): 16 to 44 s each on 8 vCPUs (AMD EPYC).", "r²SCAN+rVV10 single point, with a search for lower states, in our DFT code, 3 runs (54 atoms): 63 to 69 s each on 8 vCPUs (AMD EPYC).", "r²SCAN+rVV10 single point of a reference in our DFT code, 2 runs (2 to 32 atoms): 3 to 9 s each on 8 vCPUs (AMD EPYC, Intel Xeon).", "G₀W₀ of the host in our DFT code (6 atoms): 5 s on 32 vCPUs (AMD EPYC).", "G₀W₀ of a doped supercell in our DFT code (54 atoms): 52 s on 16 vCPUs (AMD EPYC)."]}